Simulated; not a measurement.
{"formula": "Ca3Ga4Ge2", "space_group": "P-62m", "property": "orbital make-up of the electronic states", "method": {"name": "r²SCAN, with Löwdin's projections of the states", "program": "our DFT code", "known_error": "In our tests on 61 crystals, our DFT code and VASP agreed within 0.05 eV on a centre and 1 point on a share nine times in ten, but another choice of orbitals often changes a share by 10 to 60% of itself, and typically moves a centre by 0.1 eV, or by 0.3 for an early metal's d and 0.7 for a metal's p."}, "notes": ["Our DFT code projects the states on free atoms' orbitals, made orthogonal by Löwdin's method, and our own script averages over energy, so counts and shares are approximate.", "A shell's centre is the mean energy of the middle 80% of its filled states, over all its element's atoms, and its marks are the means around their 10% and 90% points. Its count includes its share of the bonds, so a formally empty shell has one too.", "Energies are from the Fermi level, and states are counted down to −17 eV. A shell may have gaps between its marks, so its centre is a mean and needn't be a level. Weight in a distant band can pull a mark far out, and the centre too.", "Densities of states are of both spins, and are converged to about 5%, except beside narrow peaks and in dips. Those at the Fermi level are averaged over about 0.1 eV, so beside a steep edge they take in its tail.", "The rest of the states lies in shells that aren't named, such as most elements' outer s, or in no orbital, as between the atoms. Most metals' empty p shells aren't projected on, so their neighbours' counts and shares take in part of that weight.", "The empty d shell of Ca is projected on for the shares, and not for the counts.", "The d shell of Ca is wide enough to take in part of the neighbours' states, so its weight at the Fermi level can be too high."], "structure": {"cell": {"a": 7.123, "c": 4.348}, "sites": [["Ca", "3f", 0.4128, 0, 0], ["Ga", "1a", 0, 0, 0], ["Ga", "3g", 0.7509, 0, 0.5], ["Ge", "2d", "1/3", "2/3", 0.5]], "relaxed_in": "r²SCAN", "starting_structure": "a calculated one from the Alexandria database"}, "values": {"filled_shells": {"Ga 4s": {"electrons_per_atom": 1.2, "centre_eV": -6.26, "lower_mark_eV": -9.7, "upper_mark_eV": -1.7}, "Ga 4p": {"electrons_per_atom": 2.3, "centre_eV": -3.47, "lower_mark_eV": -8.5, "upper_mark_eV": -0.9}, "Ge 4s": {"electrons_per_atom": 1.5, "centre_eV": -8.52, "lower_mark_eV": -10.1, "upper_mark_eV": -4.0}, "Ge 4p": {"electrons_per_atom": 3.5, "centre_eV": -2.47, "lower_mark_eV": -5.8, "upper_mark_eV": -1.0}}, "states_at_the_fermi_level_per_eV_per_atom": 0.36, "mean_states_per_eV_per_atom_in_ranges_from_the_fermi_level": {"−1.5 to 0 eV": 0.32, "−0.3 to 0 eV": 0.35, "0 to 0.3 eV": 0.34, "0 to 1.5 eV": 0.41}, "shares_at_the_fermi_level_percent": {"Ga 4p": 35, "Ca 3d": 25, "Ge 4p": 17, "Ga 4s": 16, "Ge 4s": 3, "the rest": 4}, "states_at_the_fermi_level_per_eV_per_atom_of_its_element": {"Ca 3d": 0.27, "Ga 4s": 0.13, "Ga 4p": 0.28, "Ge 4s": 0.051, "Ge 4p": 0.27}}, "ground_state": {"method": "r²SCAN", "program": "our DFT code", "energy_above_hull_meV_per_atom": 76, "magnetic_order": "none"}, "notes_on_the_results": {"notes": ["Within 1.5 eV of the Fermi level the density of states, per eV and atom and averaged over about 0.1 eV, is highest (0.69) at +1.40 eV. Within 1.5 eV of the Fermi level it is lowest (0.15) at −0.60 eV.", "The remaining notes are on the crystal's structure and ground state.", "Another structure of this formula, one from Alexandria in space group C2/m, lies 72 meV per atom below the crystal."]}, "run_times": {"this_property": ["Our DFT code, r²SCAN single point with density of states, 2 runs (9 atoms, 288 k-points, 1,815-point k-mesh for the density of states): 17 to 25 s each on 16 vCPUs.", "Of these, the runs added for the analysis of the shells (methods run: r²SCAN) used 4.5 vCPU-minutes.", "Of these, the runs added for the analysis of the Fermi level (methods run: r²SCAN) used 6.7 vCPU-minutes.", "A calculation may also rest on runs that weren't added for it."]}}